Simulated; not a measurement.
{"formula": "CaF2", "space_group": "Fm-3m", "property": "surface energy and band edges", "of": {"face": "(1 1 0)", "termination": "CaF2, with CaF2 at 1.92 Å beneath it as cut"}, "method": {"name": "r²SCAN on a slab, with HSE06 for the band edges that are marked so", "program": "dft", "known_error": "In our tests on ten faces, ionisation energies were on average 0.4 eV off in HSE06 and 0.8 in r²SCAN, and up to 1.1 and 1.7 too low (MgO), and seven faces' affinities 0.3 and 0.4 eV off on average, and up to 0.9 and 1.2; the surface energy is untested."}, "notes": ["The band edges are the crystal's own, and leave out the face's states in the gap.", "The cut breaks 19.1 Ca–F (2.36 Å) bonds per nm², for the two new faces together.", "The slab is bare and stoichiometric. A learned potential (PET-OMat) chose its cut and starting positions, from which r²SCAN relaxed it, with its middle held. A reconstruction may have been missed.", "The remaining notes are on the crystal's structure and ground state.", "The gap of a halide in r²SCAN is typically 25 to 35% too narrow, by our tests."], "caution": "Some of these results are doubtful; see the notes after them.", "values": {"surface_energy_J_per_m2": 0.74, "ionisation_energy_eV": 7.62, "electron_affinity_eV": -0.41, "ionisation_energy_hse06_eV": 8.67, "electron_affinity_hse06_eV": -0.78, "filled_surface_states_above_valence_top_eV": 0.54, "tensile_surface_stress_averaged_over_directions_N_per_m": 0.7, "outer_atoms_move_out_from_slab_middle_A": {"Ca": -0.16, "F": 0.01}}, "measured": ["Measured on CaF2 (Fm-3m): ionisation energy 11.96 eV (printed as work function, counted from valence band top).", "Measured on CaF2 (Fm-3m): ionisation energy 11.96 eV (printed as work function, Fermi energy plus half the gap).", "Measured on CaF2 (fluorite, Fm-3m): surface energy 0.45 J/m² (controlled cleavage).", "Measured on CaF2 (Fm-3m): surface energy 0.45 J/m² (298 K).", "Measured on CaF2 (Fm-3m): surface energy 0.45 J/m² (experimental)."], "structure": {"cell": {"a": 5.439}, "sites": [["Ca", "4a", 0, 0, 0], ["F", "8c", 0.25, 0.25, 0.25]], "relaxed_in": "r²SCAN", "starting_structure": "a measured one from the Crystallography Open Database", "slab": {"atoms": 33, "thickness_A": 21.2, "surface_cell": {"a": 3.85, "b": 5.44, "gamma": 90.0}}}, "ground_state": {"method": "r²SCAN", "program": "dft", "energy_above_hull_meV_per_atom": 0, "magnetic_order": "none"}, "notes_on_the_results": {"notes": ["The slab's lowest empty level lies 0.9 eV below the crystal's conduction band. It isn't counted as a state of the face, since it is bound by under 0.7 eV, if at all, and so probably spreads into the vacuum.", "The gap is wider than any in our tests, so the band edges may be off by more than in those.", "Another cut of this face gives 0.66 J/m².", "The remaining notes are on the crystal's structure and ground state.", "Only estimates put some other structures of this formula higher, so one may still be lower. They rest partly on a stored DFT result in the DFT code's r²SCAN+rVV10, shifted by a fit to the scale of the DFT code's r²SCAN, and partly on a structure that a learned potential relaxed, and DFT didn't."]}, "run_times": {"this_property": ["The learned potential PET-OMat, first guess at the structure, which DFT may not use (3 atoms): 9 s on 4 vCPUs (AMD EPYC).", "The learned potential PET-OMat, screening and relaxations of candidate slabs, 3 runs (at most 128 atoms): from 33 s (1 face) to 47 s (7 faces) on 16 vCPUs, summing to 1.9 min.", "r²SCAN relaxation in a fixed cell (15 atoms, 25 k-points, cell with vacuum, 4 steps): 11 s on 4 vCPUs (AMD EPYC).", "r²SCAN relaxation in a fixed cell, 7 runs (cell with vacuum): from 7 s (21 atoms, 25 k-points, 2 steps) to 2.5 min (66 atoms, 10 k-points, 3 steps) on 16 vCPUs, summing to 5.9 min.", "r²SCAN single point, 12 runs: from 2 s (3 atoms, 288 k-points) to 35 s (48 atoms, 8 k-points, cell with vacuum) on 4 vCPUs (AMD EPYC), summing to 1.9 min.", "r²SCAN single point, 4 runs (cell with vacuum): from 21 s (30 atoms, 18 k-points) to 46 s (48 atoms, 12 k-points) on 16 vCPUs, summing to 2.1 min.", "r²SCAN single point with band energies, 3 runs: from 1 s (3 atoms, 5×5×5 k-mesh, bands at 1 k-point) to 10 s (21 atoms, 36 k-points, bands at 16 k-points, cell with vacuum) on 4 vCPUs (AMD EPYC), summing to 13 s.", "r²SCAN single point with band energies, 3 runs (cell with vacuum): from 41 s (33 atoms, 24 k-points, bands at 33 k-points) to 67 s (45 atoms, 18 k-points, bands at 32 k-points) on 16 vCPUs, summing to 2.6 min.", "HSE06 single point with band energies (3 atoms, 5×5×5 k-mesh, bands at 2 k-points): 4 s on 16 vCPUs (Intel Xeon).", "HSE06 single point, 4 runs (cell with vacuum): from 28 s (15 atoms, 16 k-points) to 17 min (48 atoms, 8 k-points) on 16 vCPUs, summing to 24 min.", "Together these used 10 vCPU-hours.", "These runs were for 4 cuts of its faces together."]}}